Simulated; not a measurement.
{"material": "amorphous Fe₈₁B₁₀P₉", "nominal_atomic_percent": {"B": 10.0, "Fe": 81.0, "P": 9.0}, "how_its_cells_were_made": "The learned potential PET-OMat-S 1.0 cooled 4 melts of about 100 atoms (starting temperature 2300 to 2600 K) at 64 to 73 K/ps, with its pressure corrected to DFT's, to 45% of their starting temperature, and then to 300 K in a few ps. VASP, in r²SCAN at one k-point, with collinear spin from a ferromagnetic start, then relaxed each glass's atoms and volume at 0 K. So fast a quench leaves more disorder than a real glass has, and the composition may really crystallise or unmix.", "cell": "Number 3 of 4. One cell's values scatter about the glass's.", "atoms_in_the_cell": {"B": 9, "Fe": 79, "P": 9}, "structure": {"method": "A learned potential's quench, relaxed in r²SCAN by VASP.", "cubic_cell_side_angstrom": 10.313, "positions_angstrom": {"B": [[8.24, 3.53, 3.88], [0.9, 6.55, 4.81], [3.19, 9.19, 9.15], [5.01, 3.12, 4.58], [0.76, 4.89, 7.58], [7.64, 0.06, 7.97], [6.09, 8.3, 6.17], [5.57, 5.32, 6.37], [6.97, 10.0, 9.68]], "Fe": [[6.92, 2.09, 5.01], [9.77, 0.53, 7.41], [5.46, 3.09, 6.75], [9.07, 4.53, 7.04], [2.1, 4.8, 9.2], [4.55, 4.65, 2.87], [10.19, 6.6, 6.59], [3.91, 4.63, 5.46], [6.9, 4.75, 7.76], [5.66, 0.87, 8.5], [7.18, 8.1, 0.3], [4.37, 4.84, 8.09], [1.23, 8.14, 3.22], [9.15, 5.19, 4.66], [6.69, 0.23, 3.41], [0.99, 4.34, 5.53], [8.95, 7.7, 1.93], [8.29, 1.36, 9.47], [2.39, 5.96, 6.88], [8.96, 9.21, 9.36], [7.35, 6.04, 3.1], [0.6, 9.19, 5.52], [7.43, 6.52, 6.1], [4.84, 9.3, 4.65], [6.45, 0.08, 6.22], [8.6, 1.68, 3.02], [0.35, 3.3, 3.37], [0.17, 2.86, 8.04], [0.24, 9.93, 1.4], [1.2, 9.21, 9.51], [2.51, 3.3, 7.13], [9.39, 7.56, 4.46], [8.46, 4.04, 9.54], [4.2, 2.57, 1.37], [8.56, 6.68, 8.59], [10.11, 5.8, 0.47], [2.46, 5.6, 3.8], [8.78, 0.29, 5.24], [7.23, 8.44, 4.49], [1.25, 1.6, 5.77], [4.44, 9.35, 7.4], [2.23, 8.32, 7.48], [6.08, 1.0, 0.91], [4.03, 1.47, 5.86], [10.1, 2.1, 1.08], [8.83, 4.27, 2.0], [3.58, 7.05, 9.25], [6.12, 8.47, 2.4], [5.06, 8.98, 10.09], [9.36, 2.66, 5.42], [4.67, 7.0, 7.0], [2.27, 0.78, 8.03], [4.36, 10.03, 2.02], [6.07, 6.21, 9.44], [2.17, 1.22, 1.82], [3.65, 0.67, 10.07], [2.84, 7.74, 5.2], [5.35, 6.71, 4.6], [6.33, 4.48, 1.01], [0.27, 5.86, 2.83], [6.59, 4.48, 4.88], [2.62, 10.17, 3.78], [6.16, 3.08, 9.41], [0.43, 0.8, 3.62], [2.47, 6.28, 1.24], [2.71, 2.84, 4.04], [4.97, 6.74, 1.23], [6.47, 3.02, 2.85], [0.86, 6.75, 8.91], [8.35, 8.69, 6.72], [6.55, 8.49, 8.22], [8.16, 10.23, 1.19], [2.06, 3.92, 1.71], [4.1, 4.66, 0.17], [4.64, 1.47, 3.49], [3.71, 7.72, 2.99], [2.72, 8.77, 1.0], [7.8, 2.24, 7.31], [2.08, 2.47, 9.94]], "P": [[9.02, 9.55, 3.24], [0.34, 3.86, 10.18], [0.02, 8.5, 7.71], [7.94, 6.02, 0.61], [4.03, 2.6, 8.71], [7.76, 2.52, 0.98], [0.69, 7.74, 0.86], [2.73, 9.96, 6.01], [0.34, 0.89, 9.58]]}}, "density": {"method": "The volume that VASP's r²SCAN gave after the learned potential's quench.", "known_error": "Against 31 measured amorphous metals it was 3% high on average, and its root-mean-square error in a change was 9%.", "g_per_cm3": 7.25}}